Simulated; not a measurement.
{"formula": "RbCuSb2Se4·H2O", "space_group": "Pnma", "property": "orbital make-up of the electronic states", "method": {"name": "r²SCAN, with Löwdin's projections of the states", "program": "our DFT code", "known_error": "In our tests on 61 crystals, our DFT code and VASP agreed within 0.05 eV on a centre and 1 point on a share nine times in ten, but another choice of orbitals often changes a share by 10 to 60% of itself, and typically moves a centre by 0.1 eV, or by 0.3 for an early metal's d and 0.7 for a metal's p."}, "notes": ["Our DFT code projects the states on free atoms' orbitals, made orthogonal by Löwdin's method, and our own script averages over energy, so counts and shares are approximate.", "A shell's centre is the mean energy of the middle 80% of its filled states, over all its element's atoms, and its marks are the means around their 10% and 90% points. Its count includes its share of the bonds, so a formally empty shell has one too.", "What a shell has below the lowest energy that is counted, as in the 2s bands of N, O and F, is left out, so its count can be short.", "Energies are from the valence-band top, and states are counted down to −12 eV, or −17 for Rb 4p and Sb 5s. A shell may have gaps between its marks, so its centre is a mean and needn't be a level. Weight in a distant band can pull a mark far out, and the centre too.", "The shares of the highest filled and the lowest empty state are means over any states that are degenerate with them. Those within 0.3 eV can differ, since a flatter band nearby can outweigh that state.", "The rest of the states lies in shells that aren't named, such as most elements' outer s, or in no orbital, as between the atoms. Most metals' empty p shells aren't projected on, so their neighbours' counts and shares take in part of that weight.", "These states are calculated without spin–orbit coupling, which would split Rb 4p, Sb 5p and Se 4p.", "The remaining notes are on the crystal's structure and ground state.", "r²SCAN puts Cu's and Ag's filled d levels too high, so such a compound's gap is typically 0.6 to 1.1 eV too narrow, and can close."], "structure": {"cell": {"a": 11.113, "b": 4.08, "c": 21.543}, "sites": [["Rb", "4c", 0.1405, 0.25, 0.0805], ["Cu", "4c", 0.0964, 0.25, 0.2761], ["Sb", "4c", 0.1245, 0.25, 0.7625], ["Sb", "4c", 0.4628, 0.25, 0.9196], ["O", "4c", 0.0785, 0.25, 0.947], ["H", "8d", 0.1164, 0.0669, 0.9255], ["Se", "4c", 0.1426, 0.25, 0.5039], ["Se", "4c", 0.2922, 0.25, 0.3364], ["Se", "4c", 0.4011, 0.25, 0.7097], ["Se", "4c", 0.4281, 0.25, 0.1506]], "relaxed_in": "r²SCAN", "starting_structure": "a calculated one from the Materials Project"}, "values": {"filled_shells": {"Rb 4p": {"electrons_per_atom": 6.0, "centre_eV": -11.43, "lower_mark_eV": -11.6, "upper_mark_eV": -11.3}, "Cu 3d": {"electrons_per_atom": 9.8, "centre_eV": -1.6, "lower_mark_eV": -3.1, "upper_mark_eV": -0.6}, "Sb 5s": {"electrons_per_atom": 1.9, "centre_eV": -8.73, "lower_mark_eV": -13.2, "upper_mark_eV": -1.8}, "Sb 5p": {"electrons_per_atom": 2.2, "centre_eV": -3.73, "lower_mark_eV": -5.2, "upper_mark_eV": -1.5}, "O 2p": {"electrons_per_atom": 5.0, "centre_eV": -6.55, "lower_mark_eV": -9.9, "upper_mark_eV": -4.2}, "H 1s": {"electrons_per_atom": 0.4, "centre_eV": -9.28, "lower_mark_eV": -9.9, "upper_mark_eV": -5.9}, "Se 4p": {"electrons_per_atom": 4.6, "centre_eV": -2.88, "lower_mark_eV": -5.5, "upper_mark_eV": -0.8}}, "shares_within_0.3_eV_of_the_valence_band_top_percent": {"Se 4p": 50, "Cu 3d": 42, "Sb 5p": 3, "Sb 5s": 2, "the rest": 3}, "shares_within_0.3_eV_of_the_conduction_band_bottom_percent": {"Sb 5p": 60, "Se 4p": 17, "Cu 3d": 4, "Sb 5s": 2, "H 1s": 1, "O 2p": 1, "the rest": 16}, "shares_of_the_highest_filled_state_percent": {"Se 4p": 52, "Cu 3d": 46, "Sb 5p": 1, "the rest": 2}, "shares_of_the_lowest_empty_state_percent": {"Sb 5p": 63, "Se 4p": 11, "Cu 3d": 6, "H 1s": 1, "O 2p": 1, "Sb 5s": 1, "the rest": 18}}, "ground_state": {"method": "r²SCAN", "program": "our DFT code", "energy_above_hull_meV_per_atom": 12, "magnetic_order": "none"}, "notes_on_the_results": {"notes": ["The highest energy at which Rb 4p holds most of the states is −11.31 eV, and the next band begins 1.35 eV above that."]}, "run_times": {"this_property": ["Our DFT code, r²SCAN single point with density of states (44 atoms, 63 k-points, 210-point k-mesh for the density of states): 2.6 min on 16 vCPUs (AMD EPYC)."]}}